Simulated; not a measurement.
{"formula": "Pb(SeO3)2", "space_group": "P2_1/c", "property": "Seebeck coefficient against doping and temperature", "of": {"carriers": "electrons"}, "method": {"name": "Boltzmann equation at a constant relaxation time, on r²SCAN's bands with spin–orbit coupling", "program": "The DFT code and BoltzTraP2 26.3.1", "known_error": "In our only tests with gaps over 1 eV in r²SCAN, on three oxides and TiCoSb, whose gaps reach 2.2 eV, it fell short of all 14 measured coefficients, typically by a third. Our checks add no k-points between the lines that a note describes, so a value can occasionally be off by several times what they show, above all where many bands cross near an edge, as in a supercell."}, "notes": ["Each mass is that of one parabolic band with as many electrons and the same conductivity or Seebeck coefficient.", "The values without an axis are for grains of all orientations side by side. In so low a symmetry the axes are the conductivity's principal ones, which are found anew at each doping and temperature.", "While one sign of carrier conducts, the coefficient depends on how the relaxation time changes with energy, and not on its length. The second set of values has scattering in proportion to the density of states, which in doped crystals missed measurements by more, nearly always falling short, and sometimes had the wrong sign.", "The highest power factor is sought among the dopings of 10¹⁷ to 10²¹ per cm³ that give the coefficient the carriers' own sign, and leave the Fermi level within 0.5 eV of the gap.", "Doping only moves the Fermi level in the static crystal's bands, which is crude at 10²¹ per cm³. Phonon drag and polarons are left out, and whether the crystal can be so doped or so heated isn't calculated.", "The remaining notes are on the crystal's structure and ground state.", "The gap in r²SCAN is typically 20 to 30% too narrow, by our tests."], "structure": {"cell": {"a": 4.866, "b": 8.874, "c": 7.18, "beta": 110.12}, "sites": [["Pb", "2a", 0, 0, 0], ["Se", "4e", 0.363, 0.1537, 0.6893], ["O", "4e", 0.0824, 0.062, 0.7308], ["O", "4e", 0.276, 0.1618, 0.2086], ["O", "4e", 0.3685, 0.6526, 0.58]], "relaxed_in": "r²SCAN", "starting_structure": "a calculated one from the Materials Project"}, "values": {"net_doping_per_cm3": [1e+18, 1e+19, 1e+20, 1e+21], "seebeck_coefficient_microvolt_per_K": {"300 K": [-529, -333, -154, -40], "600 K": [-623, -425, -234, -78], "900 K": [-675, -477, -281, -107]}, "seebeck_coefficient_with_scattering_by_density_of_states_microvolt_per_K": {"300 K": [-474, -279, -108, -26], "600 K": [-571, -374, -187, -52], "900 K": [-627, -429, -236, -75]}, "seebeck_coefficient_by_axis_microvolt_per_K": {"best conducting": {"300 K": [-532, -336, -158, -40], "600 K": [-627, -429, -237, -80], "900 K": [-678, -480, -284, -108]}, "second": {"300 K": [null, null, null, -41], "600 K": [-627, -429, -238, -80], "900 K": [-679, -481, -286, -111]}, "third": {"300 K": [null, null, null, -28], "600 K": [null, null, null, -52], "900 K": [null, null, null, null]}}, "conductivity_over_relaxation_time_1e18_per_ohm_m_s": {"300 K": [0.038, 0.38, 3.7, 31], "600 K": [0.035, 0.35, 3.4, 31], "900 K": [0.033, 0.33, 3.3, 30]}, "conductivity_over_relaxation_time_by_axis_1e18_per_ohm_m_s": {"best conducting": {"300 K": [0.056, 0.56, 5.5, 49], "600 K": [0.054, 0.54, 5.3, 49], "900 K": [0.052, 0.52, 5.1, 48]}, "second": {"300 K": [null, null, null, 37], "600 K": [0.04, 0.4, 4.0, 37], "900 K": [0.039, 0.39, 3.8, 36]}, "third": {"300 K": [null, null, null, 6.6], "600 K": [null, null, null, 6.3], "900 K": [null, null, null, null]}}, "undoped_seebeck_coefficient_microvolt_per_K": {"900 K": -785}, "undoped_seebeck_coefficient_with_scattering_by_density_of_states_microvolt_per_K": {"900 K": -1023}, "undoped_seebeck_coefficient_by_axis_microvolt_per_K": {"best conducting": {"900 K": -881}, "second": {"900 K": -843}, "third": {"900 K": null}}, "undoped_conductivity_over_relaxation_time_1e18_per_ohm_m_s": {"900 K": 8.3e-05}, "undoped_conductivity_over_relaxation_time_by_axis_1e18_per_ohm_m_s": {"best conducting": {"900 K": 0.00012}, "second": {"900 K": 9.4e-05}, "third": {"900 K": null}}, "undoped_carriers_of_each_sign_per_cm3": {"900 K": 2100000000000000.0}, "fermi_level_above_the_conduction_band_bottom_eV": {"300 K": [-0.09, -0.03, 0.05, 0.25], "600 K": [-0.24, -0.12, 0.01, 0.24], "900 K": [-0.42, -0.24, -0.05, 0.23]}, "conductivity_mass_in_electron_masses": {"300 K": [0.75, 0.75, 0.77, 0.9], "600 K": [0.8, 0.8, 0.82, 0.91], "900 K": [0.85, 0.85, 0.86, 0.94]}, "seebeck_mass_in_electron_masses": {"300 K": [1.3, 1.3, 1.4, 1.3], "600 K": [1.4, 1.4, 1.4, 1.3], "900 K": [1.4, 1.4, 1.4, 1.3]}, "highest_power_factor_over_relaxation_time_1e10_W_per_m_K2_s": {"300 K": 8.8, "600 K": 23, "900 K": 38}, "doping_at_that_power_factor_per_cm3": {"300 K": 1e+20, "600 K": 3e+20, "900 K": 5e+20}, "seebeck_coefficient_at_that_power_factor_microvolt_per_K": {"300 K": -129, "600 K": -145, "900 K": -152}, "gap_of_these_bands_eV": 1.9}, "ground_state": {"method": "r²SCAN", "program": "dft", "energy_above_hull_meV_per_atom": 94, "magnetic_order": "none"}, "notes_on_the_results": {"notes": ["The bands have a gap of 1.90 eV, against a gap of 1.88 eV without spin–orbit coupling.", "Within 0.3 eV of their bottom, the conduction bands have minima at a point near k = (0.32, 0, −0.65) (2 valleys). Here k is in the reciprocal axes of the conventional cell. Valleys with a barrier of under 15 meV between them count as one. Where two bands cross, the interpolation can make the crossing look like a valley.", "The sums count the calculated bands' states within 1.2 eV of the band edges, with BoltzTraP2's limit on the Fermi function's argument (fd._FD_XMAX) set to 60. For the second set, our script finds the mean squared velocity at each energy in bins of 0.005 meV, on up to eight randomly shifted k-meshes.", "BoltzTraP2 interpolated the bands from 908 k-points that symmetry leaves distinct, and misses further points near the edges by about 1 meV. The crystal's lattice planes lie up to 8.9 Å apart, so each k-point near a band edge was put on a line of 12 across the zone, at right angles to those planes. As a check, the sums were repeated with lines of half as many, and with a Fourier series that is smoother from one line to the next, each time with other random shifts. That changes the given tables of Seebeck coefficients and conductivities by 5% or less, with a coefficient's size taken as at least 86 μV/K and at most 500. Any that it changes by over 5%, or doesn't give, is null, as is an axis's coefficient wherever its conductivity is. So is any mass or power factor that rests on one, or itself changes by over 10%, or whose best doping isn't settled.", "The undoped values hang on the gap, and the coefficient above all on the assumption that electrons and holes have the same relaxation time. At 900 K they hold only for a perfect crystal, since a real one's defects can outnumber so few carriers. At 300 and 600 K so few carriers cross the gap that they aren't given."]}, "run_times": {"this_property": ["r²SCAN+SOC single point with band energies, 3 runs (18 atoms, 40 k-points): from 19 s (bands at 52 k-points) to 83 s (bands at 204 k-points) on 16 vCPUs, summing to 2.5 min.", "r²SCAN+SOC single point with band energies, 3 runs (18 atoms, 40 k-points): from 2.3 min (bands at 193 k-points) to 4.5 min (bands at 194 k-points) on 16 vCPUs (Intel Xeon), summing to 9.2 min.", "BoltzTraP2, band interpolation and Boltzmann transport, 3 runs (18 atoms, 14 bands): from 12 s (635 irreducible k-points) to 20 s (908 irreducible k-points) on 4 vCPUs (AMD EPYC), summing to 46 s.", "BoltzTraP2, band interpolation and search for valleys (18 atoms, 14 bands, 333 irreducible k-points): 4 s on 4 vCPUs (Intel Xeon).", "Together these used 3.2 vCPU-hours."]}}